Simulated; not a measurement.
{"formula": "Cs3P2", "space_group": "C2/c", "property": "relaxed structure and formation energy", "method": {"name": "r²SCAN+rVV10", "program": "dft", "known_error": "On compounds with a large volume per atom in our tests, it missed measured formation enthalpies by 0.06 eV per atom and volumes by 1.7% on average. Its competing phases and elements may have used any of our builds. Put on one zero, their energies agreed within 0.13 meV per atom in nine of ten, but about one magnetic run in fifty ended in another state."}, "notes": ["A learned potential took the relaxation's first steps, and DFT finished it. No distortion of lower symmetry was looked for, except any that an order of spins or orbitals brings, so the crystal may be unstable against one.", "The hull is built from a list of measured and predicted phases of these elements, in the same method. Most of those were relaxed by a learned potential and then loosely by DFT, which in a few left the potential's cell as it was.", "The states at the Fermi level are averaged over about 0.1 eV.", "A label such as Cs1 counts that element's sites, in the structure's order.", "The formation energy is relative to bcc Cs and black P (measured enthalpies usually start from red P or else from white P, which lies higher).", "Our list of phases has no other structure of this formula, so none was compared."], "caution": "Some of these results are doubtful; see the notes after them.", "values": {"formation_energy_eV_per_atom": -0.523, "energy_above_hull_meV_per_atom": 0, "cohesive_energy_eV_per_atom": 2.41, "band_gap_eV": 0.0, "states_at_fermi_level_per_eV_per_atom": 0.41, "unenhanced_sommerfeld_coefficient_mJ_per_K2_per_mol_of_atoms": 0.96, "density_g_per_cm3": 4.1, "volume_Å3_per_atom": 37.32, "magnetic_order": "ferromagnetic", "kind_of_order_is_decided_in_this_method": false, "net_moment_μB_per_formula_unit": 1.0, "dimensions_of_bonding": 3, "is_polar": false, "nearest_neighbours_Å": {"P–P": 2.15, "Cs–P": 3.51}, "neighbours": {"Cs1": "6 P (2 at 3.65, 2 at 3.86 and 2 at 3.87 Å) and 2 Cs at 3.73 Å", "Cs2": "6 P at 3.51 to 3.94 Å and 4 Cs at 3.73 to 3.95 Å", "P": "1 P at 2.15 Å and 9 Cs at 3.51 to 3.94 Å"}, "lowest_mixture_of_other_formulas": [{"formula": "Cs5P4", "space_group": "C2/m", "share_of_atoms": 0.771, "formation_energy_eV_per_atom": -0.573, "structure_is_from": "Alexandria"}, {"formula": "Cs3P", "space_group": "P6_3cm", "share_of_atoms": 0.229, "formation_energy_eV_per_atom": -0.35, "structure_is_by_analogy": true}], "energy_above_that_mixture_meV_per_atom": -1}, "structure": {"cell": {"a": 9.02, "b": 9.242, "c": 9.224, "beta": 103.93}, "sites": [["Cs", "4e", 0, 0.1717, 0.25], ["Cs", "8f", 0.2081, 0.4591, 0.977], ["P", "8f", 0.0785, 0.2053, 0.6791]], "relaxed_in": "r²SCAN+rVV10", "before_relaxation": {"source": "a calculated one, made by putting other elements into a structure from the Materials Project or the Crystallography Open Database and relaxing it with the learned potential PET-OMat", "space_group": "C2/c", "cell": {"a": 9.267, "b": 9.633, "c": 9.264, "beta": 105.76}, "sites": [["Cs", "4e", 0, 0.1689, 0.25], ["Cs", "8f", 0.2082, 0.4546, 0.9706], ["P", "8f", 0.0745, 0.1981, 0.6777]]}}, "notes_on_the_results": {"notes": ["A rougher run with slight opposed spins ended close enough in energy to parallel spins that those may not be the lowest, so the kind of order isn't decided.", "The relaxed crystal is itself among the listed phases, one built by analogy.", "DFT often gives a metal weak moments that the real one lacks, so this one's may not be real."]}, "run_times": {"relaxation_and_ground_state": ["The learned potential PET-MAD, first guess at the structure, which DFT may not use (10 atoms): 18 s on 4 vCPUs (Intel Xeon).", "r²SCAN+rVV10 single point, 10 runs: from 8 s (10 atoms, 96 k-points, light settings) to 47 s (10 atoms, 96 k-points, spin-polarised, light settings) on 4 vCPUs, summing to 4.5 min.", "r²SCAN+rVV10 single point (20 atoms, 48 k-points, spin-polarised, light settings): 3 s on one H100 GPU.", "r²SCAN+rVV10 single point, 2 runs (20 atoms, 48 k-points, spin-polarised, light settings): 22 to 26 s each on 16 vCPUs.", "r²SCAN+rVV10 relaxation, 2 runs (10 atoms, spin-polarised): 4 s (252 k-points, 2 steps) and 5 s (96 k-points, 8 steps) on one H100 GPU.", "r²SCAN+rVV10 relaxation (10 atoms, 252 k-points, 5 steps): 56 s on 4 vCPUs (Intel Xeon 6975P-C).", "r²SCAN+rVV10 single point with band energies (10 atoms, 252 k-points, bands at 181 k-points, spin-polarised): 4 s on one H100 GPU.", "r²SCAN+rVV10 single point with band energies, 2 runs (10 atoms, 252 k-points, spin-polarised): 51 s (bands at 37 k-points) and 1.8 min (bands at 61 k-points) on 4 vCPUs (Intel Xeon).", "Together these used 46 vCPU-minutes and 16 s of an H100."]}}